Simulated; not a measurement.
{"formula": "KSr2AcS4", "space_group": "P2/m", "property": "relaxed structure and formation energy", "method": {"name": "r²SCAN+rVV10", "program": "dft", "known_error": "On compounds with a large volume per atom in our tests, it missed measured formation enthalpies by 0.06 eV per atom and volumes by 1.7% on average."}, "notes": ["A learned potential took the relaxation's first steps, and DFT finished it. No distortion of lower symmetry was looked for, except any that an order of spins or orbitals brings, so the crystal may be unstable against one.", "The values with spin–orbit coupling rest on a further run, with no atom moved. All the others leave it out.", "The hull is built from a list of measured and predicted phases of these elements, in the same method. Most of those were relaxed by a learned potential and then loosely by DFT, which in a few left the potential's cell as it was.", "A label such as Sr1 counts that element's sites, in the structure's order.", "The formation energy is relative to bcc K, fcc Sr (ferromagnetic in r²SCAN+rVV10, unlike the real metal; the moments lower that metal by about 8 meV per Sr atom), fcc Ac and orthorhombic S₈.", "Our list of phases has no other structure of this formula, so none was compared.", "Actinium has no stable isotope, so this crystal is radioactive.", "The gap in r²SCAN+rVV10 is typically 20 to 30% too narrow, by our tests."], "values": {"formation_energy_eV_per_atom": -2.3, "energy_above_hull_meV_per_atom": 41, "cohesive_energy_eV_per_atom": 4.92, "band_gap_eV": 2.12, "gap_is_direct": true, "least_direct_gap_eV": 2.12, "density_g_per_cm3": 4.16, "volume_Å3_per_atom": 28.4, "magnetic_order": "none", "formation_energy_with_spin_orbit_eV_per_atom": -2.298, "band_gap_with_spin_orbit_eV": 2.1, "least_direct_gap_with_spin_orbit_eV": 2.1, "dimensions_of_bonding": 3, "is_polar": false, "nearest_neighbours_Å": {"Sr–S": 2.97, "Ac–S": 2.99, "K–S": 3.08}, "neighbours": {"K": "6 S (2 at 3.08 and 4 at 3.15 Å) [KS₆ octahedron, angles 87 to 93°]", "Sr1": "6 S (2 at 3.07 and 4 at 3.09 Å) [SrS₆ octahedron]", "Sr2": "6 S (2 at 2.97 and 4 at 2.98 Å) [SrS₆ octahedron, angles 87 to 93°]", "Ac": "6 S (2 at 2.99 and 4 at 3.04 Å) [AcS₆ octahedron]", "S1": "3 Sr (1 at 2.97 and 2 at 3.09 Å), 2 Ac at 3.04 Å and 1 K at 3.08 Å", "S2": "3 Sr (2 at 2.98 and 1 at 3.07 Å), 1 Ac at 2.99 Å and 2 K at 3.15 Å"}, "lowest_mixture_of_other_formulas": [{"formula": "SrS", "space_group": "Fm-3m", "share_of_atoms": 0.5, "formation_energy_eV_per_atom": -2.489, "structure_is_from": "the Materials Project"}, {"formula": "KAcS2", "space_group": "R-3m", "share_of_atoms": 0.5, "formation_energy_eV_per_atom": -2.193, "structure_is_by_analogy": true}], "energy_above_that_mixture_meV_per_atom": 41}, "structure": {"cell": {"a": 7.443, "b": 4.331, "c": 7.44, "beta": 108.69}, "sites": [["K", "1a", 0, 0, 0], ["Sr", "1e", 0.5, 0.5, 0], ["Sr", "1g", 0.5, 0, 0.5], ["Ac", "1f", 0, 0.5, 0.5], ["S", "2m", 0.2512, 0, 0.7417], ["S", "2n", 0.2611, 0.5, 0.2677]], "relaxed_in": "r²SCAN+rVV10", "before_relaxation": {"source": "a calculated one from the Alexandria database", "space_group": "P2/m", "cell": {"a": 7.486, "b": 4.362, "c": 7.507, "beta": 108.58}, "sites": [["K", "1a", 0, 0, 0], ["Sr", "1e", 0.5, 0.5, 0], ["Sr", "1g", 0.5, 0, 0.5], ["Ac", "1f", 0, 0.5, 0.5], ["S", "2m", 0.2498, 0, 0.7397], ["S", "2n", 0.2611, 0.5, 0.2697]]}}, "notes_on_the_results": {"notes": ["Through its 6 S, Sr1 shares edges with 6 Sr and 2 Ac, and corners with 6 Ac. Through its 6 S, Sr2 shares edges with 6 Sr and 4 Ac. Through its 6 S, Ac shares edges with 6 Sr and 2 Ac, and corners with 6 Sr. That count leaves out K.", "No moments survive from a start with parallel spins.", "The band gap is direct, at Γ."]}, "run_times": {"relaxation_and_ground_state": ["The learned potential PET-MAD, first guess at the structure, which DFT may not use (8 atoms): 14 s on 4 vCPUs (AMD EPYC).", "r²SCAN+rVV10 single point, 3 runs (8 atoms): from 29 s (32 k-points) to 50 s (48 k-points, spin-polarised) on 4 vCPUs (Intel Xeon), summing to 2.1 min.", "r²SCAN+rVV10 relaxation (8 atoms, 48 k-points, 5 steps): 91 s on 4 vCPUs (Intel Xeon).", "r²SCAN+rVV10 single point with band energies (8 atoms, 48 k-points, bands at 108 k-points): 18 s on 16 vCPUs (Intel Xeon).", "r²SCAN+rVV10 single point with band energies (8 atoms, 48 k-points, bands at 12 k-points): 30 s on 4 vCPUs (Intel Xeon).", "r²SCAN+rVV10+SOC single point with band energies (8 atoms, 32 k-points, bands at 10 k-points): 19 s on 16 vCPUs (Intel Xeon).", "Together these used 27 vCPU-minutes."]}}